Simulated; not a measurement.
{"formula": "Sc2MgAg2Au2In", "space_group": "P-4m2", "property": "relaxed structure and formation energy", "method": {"name": "r²SCAN", "program": "our DFT code", "known_error": "On alloys and other crystals with few anions or none in our tests, it missed measured formation enthalpies by 0.05 eV per atom and volumes by 1.5% on average. Its competing phases and elements may have used any of our builds. Put on one zero, their energies agreed within 0.13 meV per atom in nine of ten, but about one magnetic run in fifty ended in another state."}, "notes": ["A learned potential took the relaxation's first steps, and DFT finished it. No distortion of lower symmetry was looked for, except any that an order of spins or orbitals brings, so the crystal may be unstable against one.", "The values with spin–orbit coupling rest on a further run, with no atom moved. All the others leave it out. In our tests on six compounds, our DFT code and VASP differed by 0.01 eV per atom on average in the coupling's effect on the formation energy.", "The hull is built from a list of measured and predicted phases of these elements, in the same method. Most of those were relaxed by a learned potential and then loosely by DFT, which in a few left the potential's cell as it was.", "In our tests the cohesive energies of 22 transition metals missed by 0.4 eV per atom on average, and a compound carries its elements' errors in proportion.", "The states at the Fermi level are averaged over about 0.1 eV.", "A label such as Sc1 counts that element's sites, in the structure's order.", "Our list of phases has no other structure of this formula, so none was compared."], "structure": {"cell": {"a": 4.71, "c": 6.775}, "sites": [["Sc", "1a", 0, 0, 0], ["Sc", "1c", 0.5, 0.5, 0.5], ["Mg", "1b", 0.5, 0.5, 0], ["Ag", "2g", 0, 0.5, 0.2439], ["Au", "2g", 0, 0.5, 0.7641], ["In", "1d", 0, 0, 0.5]], "relaxed_in": "r²SCAN", "before_relaxation": {"source": "a calculated one from the Open Quantum Materials Database", "space_group": "P-4m2", "cell": {"a": 4.747, "c": 6.79}, "sites": [["Sc", "1a", 0, 0, 0], ["Sc", "1c", 0.5, 0.5, 0.5], ["Mg", "1b", 0.5, 0.5, 0], ["Ag", "2g", 0, 0.5, 0.2416], ["Au", "2g", 0, 0.5, 0.765], ["In", "1d", 0, 0, 0.5]]}}, "values": {"formation_energy_eV_per_atom": -0.54, "energy_above_hull_meV_per_atom": 35, "cohesive_energy_eV_per_atom": 3.63, "band_gap_eV": 0.0, "states_at_fermi_level_per_eV_per_atom": 0.46, "unenhanced_sommerfeld_coefficient_mJ_per_K2_per_mol_of_atoms": 1.09, "density_g_per_cm3": 9.27, "volume_Å3_per_atom": 18.79, "magnetic_order": "none", "formation_energy_with_spin_orbit_eV_per_atom": -0.555, "band_gap_with_spin_orbit_eV": 0.0, "states_at_fermi_level_with_spin_orbit_per_eV_per_atom": 0.46, "dimensions_of_bonding": 3, "is_polar": false, "nearest_neighbours_Å": {"Mg–Au": 2.85, "Sc–Au": 2.85, "Sc–Ag": 2.88, "Ag–In": 2.93}, "neighbours": {"Sc1": "4 Au at 2.85 Å, 4 Ag at 2.88 Å, 4 Mg at 3.33 Å and 2 In at 3.39 Å", "Sc2": "4 Ag at 2.93 Å, 4 Au at 2.96 Å, 4 In at 3.33 Å and 2 Mg at 3.39 Å", "Mg": "4 Au at 2.85 Å, 4 Ag at 2.88 Å and 6 Sc (4 at 3.33 and 2 at 3.39 Å)", "Ag": "4 Sc (2 at 2.88 and 2 at 2.93 Å), 2 Mg at 2.88 Å, 2 In at 2.93 Å and 5 Au (1 at 3.25 and 4 at 3.33 Å)", "Au": "4 Sc (2 at 2.85 and 2 at 2.96 Å), 2 Mg at 2.85 Å, 2 In at 2.96 Å and 5 Ag (1 at 3.25 and 4 at 3.33 Å)", "In": "4 Ag at 2.93 Å, 4 Au at 2.96 Å and 6 Sc (4 at 3.33 and 2 at 3.39 Å)"}, "lowest_mixture_of_other_formulas": [{"formula": "Sc2Au2In", "space_group": "P4_2/mnm", "share_of_atoms": 0.625, "formation_energy_eV_per_atom": -0.825, "structure_is_from": "the Materials Project"}, {"formula": "MgAg3", "space_group": "Cmcm", "share_of_atoms": 0.25, "formation_energy_eV_per_atom": -0.13, "structure_is_by_analogy": true}, {"formula": "MgAg", "space_group": "Pm-3m", "share_of_atoms": 0.125, "formation_energy_eV_per_atom": -0.211, "structure_is_from": "the Materials Project"}], "energy_above_that_mixture_meV_per_atom": 35}, "notes_on_the_results": {"notes": ["The formation energy is relative to hcp Sc (ferromagnetic in r²SCAN, unlike the real metal; the moments lower that metal by about 40 meV per Sc atom), hcp Mg, fcc Ag, fcc Au and tetragonal In.", "No lower state came from starting with parallel or opposed spins."]}, "run_times": {"relaxation_and_ground_state": ["The learned potential PET-MAD, first guess at the structure, which DFT may not use (8 atoms): 15 s on 4 vCPUs (AMD EPYC).", "Our DFT code, r²SCAN single point, 10 runs: from 9 s (8 atoms, 216 k-points, light settings) to 41 s (16 atoms, 128 k-points, spin-polarised, light settings) on 4 vCPUs (AMD EPYC), summing to 3.7 min.", "Our DFT code, r²SCAN single point (16 atoms, 108 k-points, spin-polarised, light settings): 17 s on 16 vCPUs (AMD EPYC).", "Our DFT code, r²SCAN relaxation (8 atoms, 256 k-points, 4 steps): 18 s on 4 vCPUs (AMD EPYC).", "Our DFT code, r²SCAN single point with band energies (8 atoms, 294 k-points, bands at 157 k-points): 32 s on 4 vCPUs (AMD EPYC).", "Our DFT code, r²SCAN single point with density of states (8 atoms, 108 k-points, 864-point k-mesh for the density of states): 21 s on 4 vCPUs (AMD EPYC).", "Our DFT code, r²SCAN+SOC single point with density of states (8 atoms, 108 k-points, 864-point k-mesh for the density of states): 19 s on 16 vCPUs (AMD EPYC).", "Together these used 30 vCPU-minutes."]}}